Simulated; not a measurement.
{"formula": "Li4OsH6", "space_group": "R-3c", "property": "band gap", "method": {"name": "HSE06, without phonons or spin–orbit coupling, but for the values that name the coupling", "program": "dft"}, "notes": ["If this gap lies between the filled and the empty d levels of Os, excitations within that shell can absorb light far below it.", "The change that spin–orbit coupling makes to the gap is from HSE06 made self-consistent with it."], "values": {"band_gap_eV": 4.01, "gap_type": "direct", "valence_top_at": "Γ", "conduction_bottom_at": "Γ", "least_direct_gap_eV": 4.01, "band_gap_with_spin_orbit_eV": 3.7, "least_direct_gap_with_spin_orbit_eV": 3.7}, "structure": {"cell": {"a": 8.201, "c": 10.082}, "sites": [["Li", "6a", 0, 0, 0.25], ["Li", "18e", 0.4022, 0, 0.25], ["Os", "6b", 0, 0, 0], ["H", "36f", 0.0461, 0.1892, 0.4015]], "relaxed_in": "r²SCAN", "starting_structure": "a calculated one from the Materials Project"}, "ground_state": {"method": "r²SCAN", "program": "dft", "energy_above_hull_meV_per_atom": 0, "band_gap_eV": 3.18, "band_gap_with_spin_orbit_eV": 2.9, "magnetic_order": "none"}, "notes_on_the_results": {"on_the_method": {"known_error": "In our tests on 13 compounds of Ru, Rh or Os without moments, to which it gave under 2.3 eV, HSE06's gap was always wider than the measured one, by 0.35 eV on average."}}, "run_times": {"this_property": ["HSE06 single point, 2 runs (22 atoms): 6 s (32 k-points) and 8 s (3×3×3 k-mesh) on 16 vCPUs (AMD EPYC).", "HSE06+SOC single point (22 atoms, 3×3×3 k-mesh): 25 s on 16 vCPUs (AMD EPYC).", "Together these used 10 vCPU-minutes."]}}